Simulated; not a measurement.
{"formula": "Ca5MnS6", "space_group": "C2/m", "property": "magnetic ground state among collinear orders", "method": {"name": "r²SCAN", "program": "dft", "known_error": "On insulators without a U in our tests, it told rightly whether a magnet has a net moment or is an antiferromagnet in 124 of 135, missed measured ordered moments by 0.4 μB on average, and gave an order to 9 of 22 that really have none. Its competing phases and elements may have used one too. Put on one zero, their energies agreed within 0.13 meV per atom in nine of ten, but about one magnetic run in fifty ended in another state."}, "notes": ["The moments are spins alone, and a site's is that within a sphere whose radius is about 0.4 of its atom's shortest bond."], "caution": "Some of these results are doubtful; see the notes after them.", "structure": {"cell": {"a": 6.878, "b": 11.918, "c": 6.876, "beta": 109.46}, "sites": [["Ca", "2a", 0, 0, 0], ["Ca", "4g", 0, 0.333, 0], ["Ca", "4h", 0, 0.1665, 0.5], ["Mn", "2d", 0, 0.5, 0.5], ["S", "4i", 0.2593, 0, 0.7417], ["S", "8j", 0.2425, 0.3387, 0.7438]], "relaxed_in": "r²SCAN", "starting_structure": "a calculated one from the Alexandria database"}, "values": {"magnetic_order": "antiferromagnetic", "kind_of_order_is_decided_in_this_method": true, "net_moment_μB_per_formula_unit": 0.0, "site_moments_μB": {"Mn": [4.5, -4.5]}, "list_of_orders": [{"order": "the ground state's order (spins opposed in 1/4 of the Mn–Mn pairs at 6.88 Å)", "energy_meV_per_magnetic_atom": -1.2}, {"order": "spins opposed in half of the Mn–Mn pairs at 6.88 Å", "energy_meV_per_magnetic_atom": -1.0}, {"order": "spins opposed in 3/4 of the Mn–Mn pairs at 6.88 Å", "energy_meV_per_magnetic_atom": -0.5}, {"order": "parallel spins", "energy_meV_per_magnetic_atom": 0}]}, "ground_state": {"method": "r²SCAN", "program": "dft", "energy_above_hull_meV_per_atom": 38}, "notes_on_the_results": {"notes": ["By their coarse meshes of k-points, the list's energies can be several meV off.", "Spins are opposed in 1/4 of the Mn–Mn pairs at 6.88 Å and in all at 7.94 Å. The spins form alternating (001) layers, 6.5 Å apart. With its spins parallel, the net moment is 5.00 μB per formula unit, which counts the spin outside the spheres too.", "This is the lowest state found from six collinear starts. The list's distances and energies, per Mn, are from rougher runs with fewer k-points, on the structure relaxed from parallel spins. With the full k-points, and relaxed only where that promised a gain, this state lies 1.3 meV per Mn below parallel spins. Relaxing this order promised next to no gain, so its structure is the one to which the parallel start relaxed.", "Without a U, the gap in r²SCAN of a compound with moments on an open d shell can be several times too narrow."]}}